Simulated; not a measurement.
{"material": "amorphous SiO₂/largely crystalline HfO₂ with an oxide layer of 50% Dy and 50% Ti", "family": "dipole layers between amorphous silica and largely crystalline hafnia", "design": {"dopant": "Dy", "codopant": "Ti", "share": 50}, "added_cations_1e14_per_cm2": {"Dy": 3.63, "Ti": 3.63}, "method": "Learned potentials made this structure. NEP89 quenched the two films, and PET-MAD relaxed them, and then, with every mass set to 25 u, melted the middle of the stack at 5000 K, held it at 3200 K for 4.5 ps, cooled it to 1400 K in 9 ps and then to 100 K, and relaxed it. r²SCAN in our DFT code at 500 eV (PAW, Γ point, dipole correction) then relaxed it for up to 12 steps, towards 0.12 eV/Å. Atoms tagged 0 stayed where the potentials put them, and those tagged 2 moved as one body. The undoped stacks' and crystalline oxides' values were calculated beforehand in our DFT code, with the same PAW files. A threshold shift is the vacuum step of a blank, which is the same stack with a layer of HfO₂, less this stack's. The learned potential is poor for open 4f shells, so it melted Y in place of Dy, and only the DFT relaxation tells the two apart. There Dy is trivalent, with its 4f electrons held in the core, so their levels are left out of the gap.", "check_against_measurements": "This method missed its check: for six elements, differences between mean shifts were 0.32 V off, where 0.25 was allowed and predicting no change gives 0.44. That supports a large change's direction, and not its size. The other quantities are unchecked. Measured with Dy alone, in other stacks: about −0.25 V from a 1 nm cap, of which an unknown share reached the interface (Van Elshocht et al., Journal of Vacuum Science and Technology B 27, 209, 2009). Measured with Ti alone, in other stacks: about +0.25 V for 1 nm of its oxide (Maeng et al., Applied Physics Letters 96, 082905, 2010).", "limits": "There is no silicon channel, gate metal or fixed charge, and the layer was put at the interface by hand. The potentials have no explicit long-range electrostatics. PET-MAD's energies favour large dipoles more than r²SCAN's do, so it probably exaggerates differences between layers. The slab's free faces can set its gap. The melt's height is fixed by an assumed volume for each oxide, which the added thickness mostly repeats.", "note": "This is one small glass. Its step scatters from glass to glass by 0.6 to 1.2 V, depending on the layer, so only the mean of many is a prediction. A state's shares are as our DFT code divides it among the atoms, and another division would give other shares.", "caution": "Some of these results are doubtful; see the notes after them.", "zero_of_the_shifts": "The blank only adds HfO₂ to HfO₂, which should shift nothing, yet its vacuum step lies 0.26 ± 0.05 V from that of the stack with no layer, for an unknown cause. So the zero of these shifts is unsure by about that much, and those from the blank were mostly more negative than the measured ones. This layer's mean shift is negative from the blank and positive from the stack with no layer, so the calculation doesn't show which way it moves a threshold.", "threshold_shift_of_all_cells_V": {"mean": -0.219, "standard_error": 0.068, "cells": 127, "mean_from_the_stack_with_no_layer": 0.053}, "r2SCAN": {"vacuum_step_hafnia_less_silica_eV": -0.921, "slab_gap_eV": 2.637, "highest_filled_state_shares": {"Si": 0.0, "O": 0.95, "Hf": 0.04, "Ti": 0.0, "Dy": 0.0}, "lowest_empty_state_shares": {"Si": 0.01, "O": 0.21, "Hf": 0.01, "Ti": 0.76, "Dy": 0.0}, "threshold_shift_V": -0.945, "largest_force_left_eV_per_angstrom": 0.104, "dopants": {"Dy": {"effective_coordination_number": 5.42, "oxygen_bond_angstrom": 2.276, "share_of_its_oxygens_on_Si": 0.52, "share_of_its_oxygens_on_Hf": 0.48}, "Ti": {"effective_coordination_number": 3.71, "oxygen_bond_angstrom": 1.838, "share_of_its_oxygens_on_Si": 0.33, "share_of_its_oxygens_on_Hf": 0.53}}, "Si_O_Si_bridges": 40, "oxygens_on_one_Si": 16, "O_O_bonds": 0}, "structure_from_the_learned_potentials": {"cell_angstrom": [10.5, 10.5, 29.0], "elements": "Si O O O O Si O Si O O O O O O O O Si O O O O Si Si O Si Si Si Si O O O O O O O O O Si O O O Si Si O O O Si O Si Si Si Si O O Si O O O O O O O Si Si O O Si Si O Si O O O O O O O Hf O O O O O O Hf Hf Hf Hf Hf Hf Hf O O Hf Hf Hf Hf Hf Hf Hf Hf Hf Hf O O O O O Hf O O O Hf O O Hf O O O O O O O O O O O O O Hf O O Hf O O O O O Hf O O O O O O O Ti O Ti O Dy O O Dy O Ti Ti Dy O O O O O O O Dy", "tags": "0000011001100101111111111000100010000001101111100111010010010100111111102211121211121211122221211111122122122111212211122212221222112222111221121111111111111111111111", "positions_angstrom": [[9.438, 1.567, 7.306], [3.667, 6.087, 7.466], [10.252, 8.343, 5.686], [7.912, 2.169, 7.459], [0.241, 3.894, 8.587], [9.167, 8.306, 12.314], [0.28, 8.499, 15.537], [0.986, 3.529, 7.214], [6.335, 0.138, 7.221], [9.237, 3.862, 10.497], [5.39, 6.639, 14.833], [3.45, 8.221, 8.989], [4.907, 9.695, 5.329], [1.886, 2.391, 10.219], [9.073, 8.654, 8.185], [5.959, 0.277, 11.506], [0.654, 6.018, 12.391], [5.698, 6.34, 12.079], [0.599, 5.572, 10.813], [5.298, 8.671, 16.655], [4.979, 9.09, 14.054], [6.265, 6.388, 10.576], [0.004, 9.813, 14.663], [1.99, 6.802, 12.675], [10.143, 4.935, 9.668], [6.342, 1.71, 7.576], [2.511, 9.424, 8.399], [1.383, 8.343, 5.889], [7.661, 8.51, 15.346], [2.467, 2.821, 7.336], [5.47, 8.047, 7.269], [5.261, 2.635, 6.76], [6.966, 4.959, 10.304], [9.355, 0.16, 6.526], [1.267, 4.969, 6.54], [10.402, 2.577, 6.45], [9.43, 6.233, 8.926], [3.481, 10.419, 5.741], [10.253, 1.352, 8.7], [1.839, 10.362, 9.481], [5.088, 6.389, 9.498], [2.72, 5.62, 6.219], [6.737, 9.399, 16.375], [7.116, 2.537, 11.298], [5.935, 1.73, 9.13], [7.6, 8.149, 12.612], [2.952, 2.717, 11.417], [7.583, 8.795, 5.94], [6.082, 9.27, 6.405], [5.864, 1.654, 10.733], [4.678, 8.056, 15.239], [8.846, 7.681, 9.45], [2.229, 6.995, 5.455], [0.337, 0.646, 11.301], [9.071, 9.065, 6.597], [2.196, 9.582, 5.17], [4.459, 2.438, 11.044], [1.453, 8.596, 7.495], [3.56, 4.339, 5.553], [7.321, 7.493, 9.972], [3.37, 10.364, 7.381], [9.577, 8.419, 10.736], [4.518, 7.212, 8.278], [3.714, 2.834, 6.24], [9.498, 9.569, 13.332], [8.087, 4.491, 12.747], [0.991, 0.964, 12.738], [7.801, 3.966, 11.204], [8.964, 6.277, 15.686], [0.897, 1.118, 9.841], [2.43, 1.768, 12.692], [3.457, 1.497, 5.31], [0.235, 9.773, 21.803], [3.739, 1.999, 22.011], [10.22, 4.068, 17.683], [2.464, 0.508, 19.808], [5.66, 8.592, 20.136], [7.238, 0.526, 23.392], [3.604, 4.007, 18.125], [7.234, 9.772, 21.805], [8.031, 2.312, 17.34], [7.714, 9.334, 17.661], [1.741, 8.474, 20.208], [5.486, 6.933, 23.823], [7.372, 6.034, 19.858], [3.737, 0.525, 23.39], [0.357, 0.073, 19.696], [7.323, 9.683, 19.661], [8.412, 4.83, 17.012], [1.986, 8.364, 22.288], [8.986, 3.117, 22.307], [8.984, 4.491, 23.776], [1.987, 1.676, 23.827], [9.217, 7.947, 16.83], [5.486, 8.363, 22.287], [0.173, 7.291, 19.582], [10.353, 2.135, 16.726], [7.364, 2.335, 19.382], [6.776, 2.379, 15.707], [3.545, 5.469, 19.5], [3.637, 2.115, 19.498], [7.235, 5.783, 23.402], [3.735, 5.784, 23.401], [1.531, 5.728, 19.814], [8.985, 6.932, 23.822], [5.484, 9.738, 23.754], [8.747, 8.108, 20.23], [1.984, 4.491, 23.776], [5.487, 3.115, 22.308], [4.839, 2.693, 15.539], [6.138, 0.691, 19.098], [2.112, 3.236, 20.188], [0.236, 5.782, 23.4], [1.636, 2.555, 15.71], [3.734, 4.523, 21.822], [0.237, 0.526, 23.39], [8.773, 0.596, 19.858], [5.437, 2.89, 20.18], [9.83, 6.908, 12.815], [0.235, 4.524, 21.821], [5.486, 4.491, 23.776], [7.236, 4.525, 21.821], [7.293, 4.339, 18.729], [0.236, 2.001, 22.012], [8.989, 9.736, 23.755], [1.985, 6.932, 23.821], [0.062, 2.143, 13.353], [3.736, 7.247, 22.006], [0.235, 7.246, 22.004], [8.986, 8.362, 22.288], [5.4, 5.947, 19.921], [9.052, 3.098, 20.264], [1.988, 3.115, 22.307], [8.987, 1.675, 23.829], [7.236, 7.246, 22.004], [7.238, 2.001, 22.013], [0.43, 6.933, 17.59], [0.408, 1.732, 18.555], [0.23, 4.061, 19.639], [5.489, 1.676, 23.83], [1.987, 9.738, 23.756], [7.709, 1.959, 13.95], [9.461, 5.66, 19.903], [3.731, 9.772, 21.802], [9.434, 3.491, 15.398], [2.924, 4.528, 14.836], [2.066, 7.775, 16.873], [9.928, 0.46, 15.651], [3.395, 2.968, 16.538], [3.592, 1.55, 17.58], [6.724, 10.072, 13.369], [10.281, 9.158, 18.48], [3.247, 7.027, 18.239], [3.651, 9.142, 19.254], [0.434, 4.683, 13.369], [9.065, 3.159, 13.727], [1.798, 3.557, 13.945], [3.825, 5.993, 13.295], [3.128, 7.566, 15.331], [1.301, 10.316, 13.809], [7.04, 4.389, 15.6], [6.535, 0.326, 15.675], [7.987, 6.673, 17.986], [2.838, 4.106, 12.249], [2.415, 9.341, 17.401], [7.401, 6.38, 14.105]]}, "structure_after_r2SCAN": {"cell_angstrom": [10.5, 10.5, 29.0], "elements": "Si O O O O Si O Si O O O O O O O O Si O O O O Si Si O Si Si Si Si O O O O O O O O O Si O O O Si Si O O O Si O Si Si Si Si O O Si O O O O O O O Si Si O O Si Si O Si O O O O O O O Hf O O O O O O Hf Hf Hf Hf Hf Hf Hf O O Hf Hf Hf Hf Hf Hf Hf Hf Hf Hf O O O O O Hf O O O Hf O O Hf O O O O O O O O O O O O O Hf O O Hf O O O O O Hf O O O O O O O Ti O Ti O Dy O O Dy O Ti Ti Dy O O O O O O O Dy", "tags": "0000011001100101111111111000100010000001101111100111010010010100111111102211121211121211122221211111122122122111212211122212221222112222111221121111111111111111111111", "positions_angstrom": [[9.438, 1.567, 7.306], [3.667, 6.087, 7.466], [10.252, 8.343, 5.686], [7.912, 2.169, 7.459], [0.241, 3.894, 8.587], [9.1, 8.232, 12.28], [0.15, 8.388, 15.459], [0.986, 3.529, 7.214], [6.335, 0.138, 7.221], [9.217, 3.853, 10.466], [5.294, 6.539, 14.806], [3.45, 8.221, 8.989], [4.907, 9.695, 5.329], [1.878, 2.354, 10.209], [9.073, 8.654, 8.185], [5.948, 0.214, 11.439], [0.614, 5.98, 12.381], [5.678, 6.234, 12.058], [0.59, 5.545, 10.804], [5.173, 8.597, 16.574], [4.878, 8.959, 13.952], [6.245, 6.336, 10.554], [-0.093, 9.721, 14.61], [1.945, 6.77, 12.664], [10.134, 4.931, 9.659], [6.342, 1.71, 7.576], [2.511, 9.424, 8.399], [1.383, 8.343, 5.889], [7.534, 8.379, 15.262], [2.467, 2.821, 7.336], [5.47, 8.047, 7.269], [5.261, 2.635, 6.76], [6.928, 4.908, 10.227], [9.355, 0.16, 6.526], [1.267, 4.969, 6.54], [10.402, 2.577, 6.45], [9.43, 6.233, 8.926], [3.481, 10.419, 5.741], [10.253, 1.352, 8.7], [1.827, 10.343, 9.482], [5.055, 6.377, 9.498], [2.72, 5.62, 6.219], [6.626, 9.289, 16.287], [7.118, 2.483, 11.229], [5.883, 1.727, 9.108], [7.532, 8.054, 12.543], [2.934, 2.658, 11.417], [7.583, 8.795, 5.94], [6.082, 9.27, 6.405], [5.844, 1.609, 10.707], [4.568, 7.96, 15.167], [8.821, 7.666, 9.431], [2.229, 6.995, 5.455], [0.296, 0.607, 11.277], [9.071, 9.065, 6.597], [2.196, 9.582, 5.17], [4.453, 2.384, 11.085], [1.453, 8.596, 7.495], [3.56, 4.339, 5.553], [7.294, 7.442, 9.927], [3.37, 10.364, 7.381], [9.534, 8.391, 10.72], [4.518, 7.212, 8.278], [3.714, 2.834, 6.24], [9.398, 9.502, 13.29], [8.022, 4.43, 12.692], [0.947, 0.903, 12.72], [7.766, 3.93, 11.14], [8.856, 6.147, 15.621], [0.881, 1.094, 9.839], [2.392, 1.692, 12.673], [3.457, 1.497, 5.31], [0.075, 9.581, 21.701], [3.579, 1.807, 21.909], [10.071, 3.937, 17.608], [2.308, 0.335, 19.714], [5.521, 8.403, 20.027], [7.078, 0.334, 23.29], [3.467, 3.816, 18.028], [7.073, 9.58, 21.703], [7.903, 2.184, 17.237], [7.602, 9.22, 17.566], [1.599, 8.296, 20.116], [5.325, 6.741, 23.721], [7.203, 5.901, 19.758], [3.577, 0.333, 23.289], [0.192, -0.084, 19.622], [7.166, 9.527, 19.569], [8.273, 4.705, 16.929], [1.826, 8.172, 22.186], [8.826, 2.925, 22.205], [8.824, 4.299, 23.675], [1.827, 1.484, 23.725], [9.091, 7.826, 16.755], [5.326, 8.171, 22.185], [0.026, 7.124, 19.497], [10.225, 2.03, 16.661], [7.215, 2.184, 19.288], [6.675, 2.261, 15.597], [3.392, 5.278, 19.402], [3.487, 1.933, 19.411], [7.075, 5.591, 23.3], [3.575, 5.592, 23.3], [1.382, 5.562, 19.727], [8.825, 6.74, 23.721], [5.324, 9.546, 23.652], [8.583, 7.945, 20.131], [1.824, 4.299, 23.674], [5.327, 2.923, 22.206], [4.732, 2.529, 15.452], [5.992, 0.533, 18.984], [1.963, 3.063, 20.08], [0.075, 5.59, 23.299], [1.516, 2.466, 15.651], [3.574, 4.331, 21.72], [0.077, 0.334, 23.289], [8.615, 0.438, 19.79], [5.281, 2.712, 20.082], [9.77, 6.843, 12.782], [0.075, 4.332, 21.719], [5.326, 4.299, 23.674], [7.076, 4.333, 21.719], [7.145, 4.194, 18.645], [0.076, 1.81, 21.91], [8.829, 9.544, 23.654], [1.825, 6.74, 23.719], [0.014, 2.085, 13.315], [3.576, 7.055, 21.904], [0.075, 7.054, 21.902], [8.826, 8.17, 22.186], [5.23, 5.765, 19.86], [8.9, 2.934, 20.163], [1.828, 2.923, 22.206], [8.827, 1.483, 23.727], [7.076, 7.054, 21.903], [7.078, 1.809, 21.911], [0.296, 6.788, 17.508], [0.254, 1.571, 18.469], [0.074, 3.904, 19.564], [5.329, 1.484, 23.728], [1.827, 9.546, 23.654], [7.618, 1.858, 13.843], [9.3, 5.503, 19.806], [3.571, 9.58, 21.701], [9.308, 3.382, 15.325], [2.861, 4.459, 14.803], [1.942, 7.602, 16.788], [9.821, 0.365, 15.585], [3.282, 2.773, 16.464], [3.457, 1.354, 17.495], [6.645, 9.948, 13.304], [10.124, 9.004, 18.41], [3.111, 6.856, 18.156], [3.496, 8.964, 19.186], [0.397, 4.634, 13.338], [8.969, 3.058, 13.653], [1.732, 3.501, 13.922], [3.768, 5.916, 13.248], [3.024, 7.462, 15.248], [1.217, 10.236, 13.783], [6.926, 4.268, 15.484], [6.454, 0.207, 15.56], [7.835, 6.546, 17.895], [2.795, 4.047, 12.228], [2.263, 9.166, 17.334], [7.299, 6.285, 14.047]]}, "notes_on_the_results": {"known_limit": "Where our DFT code holds a lanthanide's 4f shell in the core, it uses pslibrary's PAW files with an added f projector. That projector was set by agreement with VASP, so a repeat in VASP isn't wholly independent. "}, "run_times": ["melt and quench of 2 cells with the learned potential PET-MAD, 64 runs (166 atoms): 2,446 to 5,198 s each on 4 vCPUs (AMD EPYC, Intel Xeon).", "r²SCAN relaxation in our DFT code, 127 runs (166 atoms): 114 to 1,018 s each on 16 vCPUs (AMD EPYC, Intel Xeon).", "HSE06 single point in our DFT code, 4 runs (166 atoms): 541 to 1,932 s each on 16 vCPUs (AMD EPYC, Intel Xeon)."]}